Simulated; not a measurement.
{"formula": "AgMgVO4", "space_group": "Pnma", "property": "vacancy", "of": {"defect": "O vacancy", "site": ["O", "8d", 0.1144, 0.5516, 0.6833], "charge": 0}, "method": {"name": "r²SCAN supercell, relaxed in a fixed cell", "program": "dft", "known_error": "In 25 pure metals the vacancy's energy was 0.3 eV from the measured one on average and up to 1.1 eV off, and O's in twelve oxides 0.8 eV and up to 1.9; no alloy or metallic compound was checked, and of magnetic compounds only two oxides, whose O vacancies were 0.3 and 0.9 eV too high."}, "notes": ["It is in a supercell of 112 atoms that repeats every 11.6 Å.", "In the compound the chemical potential of O is at most its element's, and wherever it is lower, the vacancy costs less by as much.", "Only the neutral defect was calculated, though in a crystal with a gap a charged one may cost less.", "An element's sites are numbered in the order in which the structure lists them.", "The remaining notes are on the crystal's structure and ground state.", "r²SCAN puts Cu's and Ag's filled d levels too high, so such a compound's gap is typically 0.8 to 1.5 eV too narrow, and can close."], "structure": {"cell": {"a": 9.408, "b": 6.705, "c": 5.315}, "sites": [["Ag", "4c", 0.1507, 0.25, 0.4973], ["Mg", "4a", 0, 0, 0], ["V", "4c", 0.3218, 0.25, 0.023], ["O", "4c", 0.1348, 0.25, 0.0584], ["O", "4c", 0.3841, 0.25, 0.7141], ["O", "8d", 0.1144, 0.5516, 0.6833]], "relaxed_in": "r²SCAN", "starting_structure": "a calculated one from the Materials Project"}, "values": {"formation_energy_with_its_atom_put_in_its_element_eV": 4.24, "the_same_with_no_atom_moved_eV": 5.03, "element_as": "O₂ molecules", "change_of_net_moment_muB": 0.0}, "ground_state": {"method": "r²SCAN", "program": "dft", "energy_above_hull_meV_per_atom": 11, "magnetic_order": "none"}, "notes_on_the_results": {"notes": ["Of the sites that DFT relaxed, the cheapest is O3.", "Relaxing moves the nearest atom, V, by 0.27 Å outwards. The distances that shorten by 0.4 Å or more, to under 3.6 Å, are 1 Ag–V from 3.37 to 2.60 Å, 1 Ag–Mg from 3.46 to 2.93 Å, 1 Ag–Ag from 4.39 to 3.44 Å, 1 Ag–Ag from 4.67 to 3.54 Å, 1 Ag–O from 3.69 to 3.28 Å and 1 Ag–O from 3.93 to 3.30 Å. One further Ag atom moves by 1.1 Å.", "The crystal's gap in r²SCAN is 2.64 eV, and the vacancy leaves 2.0 electrons in it, about 0.8 eV above the valence band.", "One Mg lies 7.2 Å away, about as far as the supercell reaches, yet its bond to one O, which is 5.8 Å from the defect, goes from 2.43 to 2.63 Å. So the distortion may be that of the defect and its copies together, and a lone one's may differ. A learned potential (PET-OMat) gave DFT its first guesses, and found no other low minimum by pushing the atoms around this vacancy. From the undistorted crystal, DFT reached the same energy. Also relaxed: O2, 0.12 eV higher (its largest move is Ag's 1.32 Å, its shortest new contact is Ag–V at 2.56 Å and its highest filled level lies about 0.9 eV above the valence band); O1, 0.51 eV higher (its largest move is Ag's 0.62 Å and its highest filled level lies about 0.9 eV above the valence band)."]}, "run_times": {"this_property": ["The learned potential PET-OMat, relaxations of a supercell with a vacancy (111 atoms, 3 defect positions): 5.4 min on 16 vCPUs (AMD EPYC).", "r²SCAN relaxation in a fixed cell, 8 runs (4 k-points): from 35 s (112 atoms, 5 steps) to 74 s (111 atoms, 10 steps) on 16 vCPUs (AMD EPYC), summing to 7.7 min.", "r²SCAN single point, 20 runs: from 19 s (111 atoms, 4 k-points) to 79 s (111 atoms, 16 k-points) on 16 vCPUs (AMD EPYC), summing to 15 min.", "r²SCAN single point, 2 runs (28 atoms): 10 s (16 k-points) and 19 s (64 k-points) on 4 vCPUs (AMD EPYC).", "Together these used 7.6 vCPU-hours.", "Its runs, timed or not, include those on the perfect crystal, but not any shared ones behind its element's energy."]}}